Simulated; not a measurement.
{"formula": "K3VO2S2", "space_group": "P2_1/c", "property": "spin–orbit splittings at the band edges", "method": {"name": "r²SCAN with spin–orbit coupling", "program": "dft", "known_error": "In our tests on 11 semiconductors with no atom heavier than tellurium, r²SCAN's split-off energies were typically 5% under the measured ones (in Carrier and Wei, arXiv:cond-mat/0403409), while its gaps are usually too narrow, and its spin splittings have had only one test against measurement (Sakano et al., arXiv:1205.3005)."}, "notes": ["The bands, and so the gap, were made self-consistent with spin–orbit coupling, with no atom moved.", "The crystal has an inversion, which with time reversal keeps every level twofold, so no band's spins are split.", "Coordinates of k are in the reciprocal axes of the conventional cell.", "The remaining notes are on the crystal's structure and ground state.", "In a chromate or an alkali metal's vanadate, the gap in r²SCAN can be too wide, as four were by 15 to 23% in our tests."], "values": {"r²SCAN_gap_without_the_coupling_eV": 2.64, "r²SCAN_gap_with_the_coupling_eV": 2.63, "valence_top_at": "zone-boundary point k = (0.5, 0, 0)", "conduction_bottom_at": "zone-boundary point k = (0.5, 0, 0)", "valence_spin_splitting_meV": 0, "valence_spin_splitting_coefficient_α_eV_Å": 0, "conduction_spin_splitting_meV": 0, "conduction_spin_splitting_coefficient_α_eV_Å": 0}, "structure": {"cell": {"a": 10.552, "b": 7.33, "c": 11.571, "beta": 121.72}, "sites": [["K", "4e", 0.017, 0.1358, 0.3429], ["K", "4e", 0.2698, 0.2188, 0.2105], ["K", "4e", 0.4381, 0.7392, 0.3814], ["V", "4e", 0.1917, 0.7014, 0.5267], ["O", "4e", 0.0237, 0.7167, 0.9137], ["O", "4e", 0.1941, 0.6338, 0.6647], ["S", "4e", 0.2496, 0.0329, 0.9419], ["S", "4e", 0.3575, 0.5757, 0.0877]], "relaxed_in": "r²SCAN", "starting_structure": "a calculated one from the Materials Project"}, "ground_state": {"method": "r²SCAN", "program": "dft", "energy_above_hull_meV_per_atom": 0, "magnetic_order": "none"}, "notes_on_the_results": {"notes": ["Without the coupling, neither edge is a threefold level that lies clear of the other bands, so no split-off energy is given."]}, "run_times": {"this_property": ["r²SCAN+SOC single point with band energies (32 atoms, 18 k-points, with a search for the band edges over many further k-points): 53 s on 16 vCPUs (AMD EPYC)."]}}